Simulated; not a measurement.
{"formula": "(NH4)2NaFeF6", "space_group": "Fm-3m", "property": "electric field gradients and quadrupole couplings", "method": {"name": "r²SCAN+U (U = 2.5 eV on Fe)", "program": "dft", "known_error": "In our tests on 74 crystals, none a known magnet or with a U, 83 quadrupole couplings lay typically 10% from the measured ones, but small ones can be far off, and in four salts with nearly degenerate d orbitals Fe's Mössbauer splittings were mostly 1.6 to 3 times too large."}, "notes": ["The gradients are for atoms at rest. Vzz is the tensor's principal value of largest size. A coupling is the size of eQVzz/h, for the isotope's tabulated quadrupole moment Q (Stone, IAEA, INDC(NDS)-0833, 2021).", "The gradients are those of the magnetic state, whose order, uneven filling of the orbitals or slight distortion can give a site a gradient or an asymmetry that the structure's symmetry forbids. Where it makes a site's atoms differ, the largest is given. An NQR line leaves out the hyperfine field of that order, which would split it.", "Our tests had no ²H, and no ¹⁴N in a molecule. Where water or a CH₃, NH₃ or NH₄ group turns, a measured coupling is an average, and can be far smaller.", "The remaining notes are on the crystal's structure and ground state.", "In our tests on five chlorides and bromides, the gap in r²SCAN with a U was up to 1.5 eV too narrow. We have tested no fluoride, whose gap may be several eV too narrow.", "r²SCAN+U can choose the wrong magnetic order, or give one to a crystal that really has none."], "values": {"sites": {"Na": {"Vzz_1e21_V_per_m2": 0.0}, "Fe": {"Vzz_1e21_V_per_m2": 0.0}, "N": {"Vzz_1e21_V_per_m2": 0.0}, "H": {"Vzz_1e21_V_per_m2": 3.25, "asymmetry": 0.0, "Vzz_axis": "along ⟨111⟩ (towards a neighbouring N)", "isotope": "2H", "quadrupole_coupling_size_MHz": 0.225, "highest_NQR_line_MHz": 0.169}, "F": {"Vzz_1e21_V_per_m2": 5.95, "asymmetry": 0.0}}}, "structure": {"cell": {"a": 8.525}, "sites": [["Na", "4a", 0, 0, 0], ["Fe", "4b", 0.5, 0.5, 0.5], ["N", "8c", 0.25, 0.25, 0.25], ["H", "32f", 0.3191, 0.3191, 0.3191], ["F", "24e", 0.2727, 0, 0]], "relaxed_in": "r²SCAN+U (U = 2.5 eV on Fe)", "starting_structure": "a calculated one from the Materials Project"}, "ground_state": {"method": "r²SCAN+U", "program": "dft", "energy_above_hull_meV_per_atom": 5, "magnetic_order": "antiferromagnetic"}, "notes_on_the_results": {"notes": ["Among the atoms of H, Vzz lies along 4 different directions."]}, "run_times": {"this_property": ["r²SCAN+U single point with electric field gradients (36 atoms, 108 k-points, spin-polarised): 17 s on 16 vCPUs (AMD EPYC)."]}}